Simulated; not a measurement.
{"material": "amorphous SiO₂/largely crystalline HfO₂ with an oxide layer of 75% V and 25% Zr", "family": "dipole layers between amorphous silica and largely crystalline hafnia", "design": {"dopant": "Zr", "codopant": "V", "share": 75}, "added_cations_1e14_per_cm2": {"V": 5.44, "Zr": 1.81}, "method": "Learned potentials made this structure. NEP89 quenched the two films, and PET-MAD relaxed them, and then, with every mass set to 25 u, melted the middle of the stack at 5000 K, held it at 3200 K for 4.5 ps, cooled it to 1400 K in 9 ps and then to 100 K, and relaxed it. r²SCAN at 500 eV (PAW, Γ point, dipole correction) then relaxed it for up to 12 steps, towards 0.12 eV/Å. Atoms tagged 0 stayed where the potentials put them, and those tagged 2 moved as one body. The undoped stacks' and crystalline oxides' values were calculated beforehand in the DFT code, with the same PAW files. A threshold shift is the vacuum step of a blank, which is the same stack with a layer of HfO₂, less this stack's.", "check_against_measurements": "This method missed its check: for six elements, differences between mean shifts were 0.32 V off, where 0.25 was allowed and predicting no change gives 0.44. That supports a large change's direction, and not its size. The other quantities are unchecked. No measured shift was compared for V. No measured shift was compared for Zr.", "limits": "There is no silicon channel, gate metal or fixed charge, and the layer was put at the interface by hand. The potentials have no explicit long-range electrostatics. PET-MAD's energies favour large dipoles more than r²SCAN's do, so it probably exaggerates differences between layers. The slab's free faces can set its gap. The melt's height is fixed by an assumed volume for each oxide, which the added thickness mostly repeats.", "note": "This is one small glass. Its step scatters from glass to glass by 0.6 to 1.2 V, depending on the layer, so only the mean of many is a prediction. A state's shares are as the DFT code divides it among the atoms, and another division would give other shares.", "zero_of_the_shifts": "The blank only adds HfO₂ to HfO₂, which should shift nothing, yet its vacuum step lies 0.26 ± 0.05 V from that of the stack with no layer, for an unknown cause. So the zero of these shifts is unsure by about that much, and those from the blank were mostly more negative than the measured ones. This layer's mean shift is negative from the blank and positive from the stack with no layer, so the calculation doesn't show which way it moves a threshold.", "threshold_shift_of_all_cells_V": {"mean": -0.141, "standard_error": 0.065, "cells": 125, "mean_from_the_stack_with_no_layer": 0.126}, "r2SCAN": {"vacuum_step_hafnia_less_silica_eV": -0.152, "slab_gap_eV": 1.478, "highest_filled_state_shares": {"Si": 0.0, "O": 0.96, "Hf": 0.04, "V": 0.0, "Zr": 0.0}, "lowest_empty_state_shares": {"Si": 0.01, "O": 0.24, "Hf": 0.0, "V": 0.74, "Zr": 0.01}, "threshold_shift_V": -1.096, "largest_force_left_eV_per_angstrom": 0.091, "dopants": {"V": {"effective_coordination_number": 3.95, "oxygen_bond_angstrom": 1.721, "share_of_its_oxygens_on_Si": 0.22, "share_of_its_oxygens_on_Hf": 0.35}, "Zr": {"effective_coordination_number": 5.13, "oxygen_bond_angstrom": 2.062, "share_of_its_oxygens_on_Si": 0.27, "share_of_its_oxygens_on_Hf": 0.27}}, "Si_O_Si_bridges": 44, "oxygens_on_one_Si": 8, "O_O_bonds": 0}, "structure_from_the_learned_potentials": {"cell_angstrom": [10.5, 10.5, 30.0], "elements": "Si O O O O O O Si O Si O O Si O Si Si O O O O O O O Si O Si Si Si O Si O O Si O Si O O O Si Si O O O O O O Si Si O O O O O O Si Si O O O O O Si Si O O O O Si O Si O Si Hf O O Hf O O Hf Hf Hf O O Hf O O Hf O O O O O O Hf Hf O O Hf O O O O O O O O Hf O O Hf O O Hf Hf O O Hf O O O O O O Hf O Hf O O O Hf O O O Hf Hf Hf Hf O O O O O Hf Hf O V O O O O O O V O O O O O Zr V O O V V O O O O Zr V O", "tags": "111010101010111010011001010101100011111010010110000111001101001101000001211112221112221121212212111211121112221221221211222121111212212121212222111111111111111111111111111", "positions_angstrom": [[7.176, 4.037, 11.953], [2.846, 9.526, 11.755], [8.762, 7.918, 14.687], [4.388, 4.452, 6.241], [4.178, 5.988, 13.193], [7.135, 4.186, 6.174], [1.105, 8.777, 9.93], [8.097, 5.47, 6.55], [6.311, 2.689, 12.227], [2.338, 1.19, 5.986], [6.45, 1.274, 9.986], [5.652, 2.505, 7.619], [4.867, 7.615, 9.704], [7.473, 6.583, 10.156], [7.879, 6.711, 15.458], [0.326, 8.301, 8.611], [9.616, 6.838, 11.894], [5.387, 7.601, 8.219], [7.51, 8.94, 7.152], [5.636, 8.746, 10.526], [6.56, 5.344, 12.626], [2.685, 3.723, 7.954], [7.8, 0.941, 7.743], [2.645, 2.772, 10.968], [9.202, 10.196, 5.597], [6.793, 1.283, 11.561], [0.176, 9.542, 5.928], [3.544, 5.796, 11.688], [9.549, 5.746, 5.849], [2.066, 0.232, 12.495], [2.323, 6.882, 11.521], [5.148, 8.707, 5.957], [6.307, 1.23, 8.39], [0.181, 9.492, 7.543], [2.392, 8.332, 10.75], [8.66, 3.925, 12.586], [9.391, 8.043, 9.375], [4.675, 6.226, 10.575], [7.344, 5.221, 9.268], [5.132, 10.328, 6.214], [8.73, 5.466, 14.81], [1.743, 5.409, 6.014], [5.978, 4.854, 8.455], [3.052, 4.259, 11.472], [0.517, 6.892, 7.82], [3.547, 2.108, 9.75], [5.722, 6.426, 13.494], [0.481, 6.482, 6.246], [0.49, 7.967, 5.461], [2.345, 2.781, 5.528], [3.814, 0.568, 5.668], [5.925, 7.949, 13.0], [3.382, 8.172, 9.508], [8.404, 1.169, 11.832], [2.765, 4.144, 6.383], [6.256, 7.944, 6.888], [7.47, 4.052, 10.371], [6.32, 6.467, 15.013], [8.501, 5.274, 8.125], [6.14, 0.018, 12.326], [6.557, 0.323, 5.551], [7.849, 10.387, 6.482], [6.431, 8.984, 11.888], [1.31, 8.037, 13.913], [1.267, 0.123, 5.356], [1.285, 2.705, 9.982], [5.297, 0.058, 7.839], [2.272, 2.344, 8.699], [1.971, 1.234, 7.569], [5.749, 4.013, 7.065], [7.004, 6.656, 6.27], [8.7, 7.541, 10.735], [9.948, 2.17, 24.209], [4.654, 0.506, 20.301], [7.102, 3.976, 20.988], [0.333, 5.707, 20.535], [7.073, 9.199, 19.08], [3.55, 3.919, 24.635], [2.107, 7.418, 23.114], [4.698, 5.667, 24.201], [3.15, 4.051, 19.409], [0.445, 4.739, 13.901], [4.198, 5.718, 19.124], [9.946, 5.669, 24.217], [5.948, 5.668, 22.616], [5.99, 0.417, 24.583], [0.544, 2.072, 20.486], [1.827, 3.954, 20.996], [8.798, 7.42, 24.644], [0.494, 10.478, 12.112], [8.801, 0.426, 24.643], [9.8, 7.567, 20.58], [8.799, 3.918, 24.639], [4.697, 9.165, 24.207], [8.264, 0.376, 19.192], [0.697, 9.163, 22.632], [6.998, 5.646, 18.993], [8.314, 3.982, 19.295], [8.716, 2.717, 15.093], [0.741, 3.921, 24.582], [4.612, 3.767, 20.698], [8.517, 0.596, 16.967], [1.608, 5.638, 18.889], [3.225, 9.166, 22.82], [9.472, 5.693, 19.003], [5.87, 9.89, 16.352], [3.069, 7.478, 19.228], [8.477, 2.17, 22.82], [0.741, 0.419, 24.582], [7.363, 7.42, 23.11], [9.618, 2.096, 18.757], [3.55, 7.417, 24.634], [9.948, 9.169, 24.219], [5.705, 5.727, 20.515], [8.476, 9.172, 22.832], [3.222, 5.668, 22.818], [5.631, 9.289, 20.473], [0.704, 2.168, 22.626], [1.754, 2.45, 18.88], [8.058, 7.401, 16.934], [0.696, 5.672, 22.63], [3.228, 2.166, 22.825], [5.991, 3.924, 24.582], [5.773, 2.09, 20.561], [3.55, 0.416, 24.638], [0.6, 9.21, 20.461], [9.285, 10.473, 14.338], [4.044, 3.065, 17.92], [1.734, 0.448, 21.028], [7.364, 0.42, 23.115], [1.842, 7.315, 20.96], [8.475, 5.671, 22.829], [5.99, 7.414, 24.578], [8.266, 7.374, 19.176], [7.361, 3.921, 23.11], [9.197, 9.246, 16.39], [4.696, 2.168, 24.214], [3.517, 8.691, 15.515], [5.95, 2.174, 22.631], [7.099, 7.353, 20.93], [0.74, 7.42, 24.592], [5.951, 9.164, 22.625], [2.112, 3.917, 23.109], [2.113, 0.416, 23.111], [0.417, 2.168, 16.419], [9.688, 0.78, 12.965], [9.792, 0.333, 20.485], [0.696, 9.415, 16.155], [3.401, 0.532, 16.766], [9.834, 3.833, 20.663], [7.137, 0.417, 21.006], [9.45, 9.1, 18.384], [4.387, 9.608, 16.85], [10.481, 2.233, 13.373], [2.86, 6.897, 17.11], [4.467, 8.874, 18.443], [7.998, 8.783, 11.54], [1.736, 8.929, 18.93], [2.496, 2.299, 17.045], [9.328, 2.266, 16.932], [7.098, 2.14, 19.06], [2.096, 4.318, 16.448], [9.548, 3.697, 14.021], [1.593, 5.84, 17.012], [4.543, 7.598, 20.683], [8.636, 3.78, 17.234], [0.418, 6.547, 16.031], [2.59, 1.722, 12.184], [10.259, 6.638, 13.81], [1.929, 9.135, 15.017], [2.188, 0.119, 14.113]]}, "structure_after_r2SCAN": {"cell_angstrom": [10.5, 10.5, 30.0], "elements": "Si O O O O O O Si O Si O O Si O Si Si O O O O O O O Si O Si Si Si O Si O O Si O Si O O O Si Si O O O O O O Si Si O O O O O O Si Si O O O O O Si Si O O O O Si O Si O Si Hf O O Hf O O Hf Hf Hf O O Hf O O Hf O O O O O O Hf Hf O O Hf O O O O O O O O Hf O O Hf O O Hf Hf O O Hf O O O O O O Hf O Hf O O O Hf O O O Hf Hf Hf Hf O O O O O Hf Hf O V O O O O O O V O O O O O Zr V O O V V O O O O Zr V O", "tags": "111010101010111010011001010101100011111010010110000111001101001101000001211112221112221121212212111211121112221221221211222121111212212121212222111111111111111111111111111", "positions_angstrom": [[7.135, 3.988, 11.925], [2.846, 9.494, 11.746], [8.702, 7.791, 14.651], [4.388, 4.452, 6.241], [4.136, 5.947, 13.16], [7.135, 4.186, 6.174], [1.108, 8.788, 9.916], [8.097, 5.47, 6.55], [6.253, 2.652, 12.194], [2.338, 1.19, 5.986], [6.426, 1.236, 9.981], [5.652, 2.505, 7.619], [4.849, 7.589, 9.696], [7.469, 6.565, 10.151], [7.822, 6.594, 15.431], [0.326, 8.301, 8.611], [9.608, 6.786, 11.878], [5.387, 7.601, 8.219], [7.51, 8.94, 7.152], [5.615, 8.705, 10.534], [6.518, 5.309, 12.568], [2.685, 3.723, 7.954], [7.8, 0.941, 7.743], [2.615, 2.736, 10.97], [9.202, 10.196, 5.597], [6.76, 1.24, 11.557], [0.176, 9.542, 5.928], [3.511, 5.763, 11.656], [9.549, 5.746, 5.849], [2.033, 0.184, 12.483], [2.298, 6.851, 11.478], [5.148, 8.707, 5.957], [6.307, 1.23, 8.39], [0.181, 9.492, 7.543], [2.384, 8.312, 10.733], [8.611, 3.858, 12.569], [9.394, 8.034, 9.382], [4.644, 6.191, 10.546], [7.346, 5.207, 9.269], [5.132, 10.328, 6.214], [8.672, 5.342, 14.792], [1.743, 5.409, 6.014], [5.978, 4.854, 8.455], [3.021, 4.226, 11.458], [0.517, 6.892, 7.82], [3.538, 2.097, 9.751], [5.68, 6.372, 13.463], [0.481, 6.482, 6.246], [0.49, 7.967, 5.461], [2.345, 2.781, 5.528], [3.814, 0.568, 5.668], [5.902, 7.899, 12.996], [3.369, 8.154, 9.485], [8.367, 1.144, 11.81], [2.765, 4.144, 6.383], [6.256, 7.944, 6.888], [7.46, 4.019, 10.348], [6.266, 6.359, 14.981], [8.501, 5.274, 8.125], [6.114, -0.024, 12.325], [6.557, 0.323, 5.551], [7.849, 10.387, 6.482], [6.415, 8.942, 11.893], [1.273, 7.958, 13.854], [1.267, 0.123, 5.356], [1.271, 2.688, 9.968], [5.297, 0.058, 7.839], [2.272, 2.344, 8.699], [1.971, 1.234, 7.569], [5.749, 4.013, 7.065], [7.004, 6.656, 6.27], [8.7, 7.513, 10.738], [9.81, 2.057, 24.156], [4.541, 0.377, 20.246], [6.971, 3.866, 20.922], [0.217, 5.588, 20.486], [6.972, 9.087, 19.021], [3.412, 3.806, 24.583], [1.969, 7.304, 23.061], [4.56, 5.554, 24.149], [3.035, 3.923, 19.37], [0.391, 4.651, 13.862], [4.077, 5.589, 19.09], [9.808, 5.556, 24.165], [5.81, 5.555, 22.564], [5.852, 0.304, 24.53], [0.431, 1.954, 20.44], [1.693, 3.849, 20.932], [8.66, 7.307, 24.592], [0.474, 10.43, 12.075], [8.663, 0.313, 24.591], [9.683, 7.456, 20.53], [8.661, 3.805, 24.586], [4.558, 9.052, 24.155], [8.146, 0.266, 19.145], [0.559, 9.05, 22.58], [6.882, 5.537, 18.941], [8.195, 3.873, 19.247], [8.624, 2.608, 15.046], [0.603, 3.808, 24.529], [4.478, 3.639, 20.663], [8.426, 0.484, 16.912], [1.491, 5.52, 18.807], [3.087, 9.053, 22.767], [9.362, 5.578, 18.96], [5.816, 9.719, 16.278], [2.962, 7.364, 19.188], [8.339, 2.058, 22.767], [0.603, 0.306, 24.529], [7.225, 7.306, 23.058], [9.522, 1.974, 18.706], [3.411, 7.304, 24.582], [9.81, 9.056, 24.166], [5.587, 5.609, 20.465], [8.338, 9.058, 22.78], [3.084, 5.555, 22.766], [5.53, 9.17, 20.43], [0.566, 2.055, 22.574], [1.62, 2.347, 18.813], [7.997, 7.275, 16.899], [0.558, 5.559, 22.578], [3.09, 2.053, 22.773], [5.852, 3.811, 24.53], [5.647, 1.968, 20.502], [3.412, 0.302, 24.586], [0.49, 9.097, 20.407], [9.23, 10.392, 14.289], [3.963, 2.861, 17.946], [1.61, 0.338, 20.959], [7.226, 0.308, 23.063], [1.722, 7.188, 20.898], [8.337, 5.558, 22.776], [5.851, 7.301, 24.525], [8.159, 7.26, 19.144], [7.223, 3.808, 23.058], [9.119, 9.14, 16.366], [4.558, 2.055, 24.162], [3.443, 8.538, 15.46], [5.812, 2.061, 22.579], [6.972, 7.246, 20.874], [0.602, 7.307, 24.539], [5.812, 9.051, 22.572], [1.974, 3.804, 23.057], [1.975, 0.304, 23.059], [0.333, 2.076, 16.384], [9.654, 0.715, 12.933], [9.672, 0.213, 20.428], [0.622, 9.308, 16.106], [3.335, 0.377, 16.702], [9.704, 3.713, 20.611], [7.016, 0.31, 20.942], [9.36, 8.989, 18.332], [4.329, 9.457, 16.787], [10.421, 2.165, 13.36], [2.811, 6.772, 17.053], [4.384, 8.739, 18.372], [7.98, 8.746, 11.542], [1.639, 8.806, 18.874], [2.433, 2.151, 17.012], [9.246, 2.149, 16.912], [6.994, 2.027, 19.0], [2.086, 4.187, 16.412], [9.456, 3.635, 14.032], [1.556, 5.708, 16.954], [4.424, 7.49, 20.634], [8.558, 3.672, 17.184], [0.377, 6.431, 15.97], [2.557, 1.68, 12.179], [10.237, 6.545, 13.808], [1.872, 9.041, 14.982], [2.149, 0.04, 14.098]]}, "run_times": ["melt and quench of 2 cells with the learned potential PET-MAD, 64 runs (171 atoms): 2,370 to 6,006 s each on 4 vCPUs (AMD EPYC, Intel Xeon).", "r²SCAN relaxation, 128 runs (171 atoms): 114 to 1,258 s each on 16 vCPUs (AMD EPYC, Intel Xeon).", "HSE06 single point, 3 runs (171 atoms): 1,173 to 1,382 s each on 16 vCPUs (Intel Xeon)."]}